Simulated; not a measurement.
{"formula": "K2NaScBi2", "space_group": "Ibam", "property": "effective masses", "method": {"name": "r²SCAN+rVV10 without spin–orbit coupling or phonons, as the bare bands' conductivity masses, averaged over each edge's carriers at 300 K", "program": "The DFT code and BoltzTraP2 26.3.1", "known_error": "Without spin–orbit coupling, masses in compounds of Tl, Pb, Bi, Po or At can be far off, and in our tests on two lead chalcogenides were about four times the measured ones or more."}, "notes": ["A carrier's mass is the harmonic mean over directions.", "The distance to the next band is the least at one k-point, among the states within 0.1 eV of the edge.", "Spin–orbit coupling on its heavy atoms can change the masses markedly.", "Coordinates of k are in the reciprocal axes of the conventional cell.", "The remaining notes are on the crystal's structure and ground state.", "With spin–orbit coupling a gap in r²SCAN+rVV10 is usually too narrow, so it needn't be nearer the real one than the gap without."], "caution": "The crystal's structure or ground state is in some doubt; see the notes after the results.", "values": {"electron_mass_mₑ": 1.9, "electron_masses_by_direction_mₑ": {"along c": 1.0, "along b": 3.0, "along a": 3.9}, "electron_density_of_states_mass_mₑ": 2.3, "effective_density_of_conduction_states_at_300_K_per_cm3": 8.6e+19, "conduction_bottom_at": "zone-boundary point k = (0, 1, 0)", "distance_to_the_next_conduction_band_eV": 0.01, "hole_mass_mₑ": 1.1, "hole_masses_by_direction_mₑ": {"along c": 0.54, "along a": 1.1, "along b": 28}, "hole_density_of_states_mass_mₑ": 2.1, "effective_density_of_valence_states_at_300_K_per_cm3": 7.7e+19, "valence_top_at": "near k = (0.5, 0, 0)", "distance_to_the_next_valence_band_eV": 0.63}, "structure": {"cell": {"a": 7.284, "b": 16.304, "c": 7.218}, "sites": [["K", "8j", 0.2231, 0.1757, 0], ["Na", "4a", 0, 0, 0.25], ["Sc", "4b", 0.5, 0, 0.25], ["Bi", "8j", 0.2183, 0.3968, 0]], "relaxed_in": "r²SCAN+rVV10", "starting_structure": "a calculated one from the Alexandria database"}, "ground_state": {"method": "r²SCAN+rVV10", "program": "dft", "energy_above_hull_meV_per_atom": 0, "magnetic_order": "none"}, "notes_on_the_results": {"notes": ["The remaining notes are on the crystal's structure and ground state.", "Spin–orbit coupling narrows the gap in r²SCAN+rVV10 little, if at all. In our tests on such compounds of Pb, Bi or Po, that gap was typically 20 to 30% narrower than HSE06's, which may itself be too wide."]}, "run_times": {"this_property": ["r²SCAN+rVV10 single point with band energies, 5 runs (12 atoms, 32 k-points): from 10 s (bands at 30 k-points) to 31 s (bands at 162 k-points) on 16 vCPUs, summing to 81 s.", "r²SCAN+rVV10 single point with band energies (12 atoms, 32 k-points, bands at 1 k-point): 10 s on 4 vCPUs (Intel Xeon).", "BoltzTraP2, band interpolation and Boltzmann transport (12 atoms, 6 bands, 417 irreducible k-points): 4 s on 4 vCPUs (Intel Xeon).", "Together these used 23 vCPU-minutes."]}}